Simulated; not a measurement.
{"material": "amorphous Ta₅₆Hf₁₇Al₁₅Zr₁₂ oxide", "family": "optical oxide films and glasses", "design": {"base": "Ta", "second": "Zr", "second_percent": 12, "third": "Hf", "third_percent": 17, "fourth": "Al", "fourth_percent": 15}, "nominal_atomic_percent": {"Al": 4.68, "Hf": 5.3, "O": 68.8, "Ta": 17.47, "Zr": 3.74}, "method": "One cell of this glass, which learned potentials quenched from the melt and DFT then relaxed. One cell's values scatter about the glass's. Springs kept the hot anions from pairing. So fast a quench leaves more disorder than a real glass has, and the composition may really crystallise or unmix. VASP then calculated the cells in r²SCAN+rVV10 at one k-point, without spin. A cell counts as relaxed if no force is over 0.15 eV/Å. A learned potential proposes how the ions follow a strain or a field, and directions in which it slides are pinned. That can leave one cell's modulus a fifth too high. The moduli are Voigt's averages, an upper bound. Neighbours are counted within 1.32 times the cation's usual distance to its three nearest anions, and their means are over the cations. The mean bond length averages each kind of bond's median. The formation energy is from the elements' crystals and molecules, whose runs had their own cutoff and k-meshes, with no correction. The electrons' responses are plain r²SCAN's. The spectrum is of independent electrons on a finer mesh, with the empty bands raised by HSE06's shift. Tauc's line is fitted where α is 30,000 to 200,000 per cm, and no gap is given where it ends well below the cells' lowest transitions. The index is at 633 nm, from ε∞ in a finite field, with that spectrum's dispersion.", "check_against_measurements": {"summary": "Against measurements on dense films and bulk glasses of oxides and oxynitrides, this method's mean error, and its root-mean-square error in a change, were: density 1% low and 5% (45 cases); Young's modulus 18% low and 21% (29 cases); index 1% high and 3% (34 cases); dielectric constant κ 3% low and 37% (76 cases); Tauc gap 13% low and 23% (31 cases, and 1 with no value). Over amorphous materials of all sorts, they were 1% high and 2% for 50 bond lengths, and 1% high and 13% for 53 coordination numbers. No formation energy or thermal conductivity was compared.", "properties": {"density": {"bar": "met", "least_change_taken_as_resolved": "12%"}, "Young's modulus": {"bar": "missed, with an error in a change of 21% (23% among films), against a bar of 11% and 64% for predicting no change", "least_change_taken_as_resolved": "26%"}, "refractive index": {"bar": "missed, with an error in a change of 4.1% among films, against a bar of 3.5% and 19% for predicting no change", "least_change_taken_as_resolved": "7%"}, "dielectric constant κ": {"bar": "missed, with an error in a change of 37% (45% among films), against a bar of 15% and 90% for predicting no change", "least_change_taken_as_resolved": "57%"}, "Tauc gap": {"bar": "missed, with an error in a change of 23%, against a bar of 9% and 39% for predicting no change", "least_change_taken_as_resolved": "26%"}, "mean bond length": {"bar": "missed, with an error in a change of 2.7% among films, against a bar of 2% and 22% for predicting no change", "least_change_taken_as_resolved": "4%"}, "mean coordination number": {"bar": "missed, with an error in a change of 13% (15% among films), against a bar of 10% and 69% for predicting no change", "least_change_taken_as_resolved": "17%"}}}, "atoms_in_the_cell": {"Al": 4, "Hf": 5, "O": 69, "Ta": 18, "Zr": 4}, "density_g_per_cm3": 7.162, "youngs_modulus_gpa": 84.687, "mean_coordination": 5.581, "mean_bond_length_angstrom": 1.986, "formation_energy_ev_per_atom": -3.224, "bulk_modulus_gpa": 59.616, "shear_modulus_gpa": 33.52, "failures": [], "structure_from_the_learned_potential": {"cubic_cell_side_angstrom": 11.039, "positions_angstrom": {"Al": [[2.208, 2.267, 1.493], [9.167, 3.711, 4.306], [1.688, 7.757, 6.415], [1.494, 10.984, 10.638]], "Hf": [[1.189, 7.689, 0.899], [9.263, 7.967, 5.71], [3.527, 10.987, 6.069], [7.838, 10.306, 10.754], [1.232, 5.357, 3.933]], "O": [[4.443, 4.411, 6.264], [3.284, 5.043, 3.734], [9.559, 3.138, 0.264], [8.95, 5.987, 5.913], [0.144, 7.638, 10.007], [8.733, 9.081, 7.492], [4.051, 2.848, 8.936], [2.339, 1.646, 7.173], [8.894, 7.408, 3.671], [8.958, 8.89, 10.127], [0.362, 10.309, 9.326], [6.345, 0.915, 3.717], [8.972, 0.593, 9.625], [5.989, 4.136, 9.835], [5.43, 4.026, 1.507], [2.172, 7.019, 8.0], [0.732, 1.693, 10.416], [5.854, 6.118, 4.584], [10.98, 7.956, 7.256], [10.554, 9.236, 4.864], [3.751, 8.996, 9.111], [2.361, 0.559, 1.174], [0.509, 0.832, 5.268], [4.89, 9.847, 0.472], [5.349, 9.36, 2.868], [4.517, 5.825, 8.207], [0.884, 6.741, 5.187], [6.94, 5.027, 7.475], [1.978, 9.545, 6.0], [10.354, 8.355, 1.45], [4.406, 1.713, 5.44], [10.007, 5.395, 8.265], [1.624, 8.872, 2.881], [5.093, 9.888, 5.447], [0.383, 4.973, 10.782], [0.14, 2.181, 8.13], [1.78, 3.509, 5.161], [9.184, 5.847, 1.213], [2.444, 6.604, 10.546], [7.855, 3.317, 5.56], [10.212, 3.517, 5.951], [4.797, 10.901, 7.632], [8.338, 10.138, 3.396], [0.091, 0.038, 2.774], [0.781, 3.127, 1.889], [7.197, 0.314, 5.975], [7.915, 4.464, 3.2], [2.979, 3.018, 0.054], [5.261, 7.202, 10.529], [6.516, 6.647, 2.012], [7.385, 8.813, 1.115], [9.169, 2.069, 3.66], [8.762, 3.108, 8.496], [8.563, 0.585, 1.091], [1.974, 9.424, 0.337], [5.801, 7.817, 7.202], [10.458, 4.563, 3.451], [1.767, 4.16, 8.572], [6.591, 10.126, 9.232], [5.614, 3.453, 4.117], [2.893, 10.84, 3.966], [2.8, 0.555, 9.57], [5.512, 1.379, 10.842], [3.278, 2.444, 2.884], [3.643, 7.835, 1.68], [3.417, 7.26, 5.793], [0.966, 6.028, 2.074], [7.409, 8.806, 5.336], [6.139, 2.409, 7.268]], "Ta": [[4.945, 6.439, 6.221], [9.849, 2.175, 9.68], [0.684, 2.332, 6.249], [10.318, 8.922, 8.821], [1.008, 10.086, 4.224], [9.332, 0.507, 2.746], [2.097, 2.387, 9.045], [4.919, 3.11, 10.966], [8.765, 7.53, 1.884], [10.595, 4.439, 1.291], [6.505, 10.112, 4.137], [6.233, 5.002, 3.033], [6.472, 1.986, 5.408], [3.708, 7.185, 9.312], [3.675, 3.34, 4.423], [5.364, 3.949, 7.976], [5.423, 8.037, 1.147], [8.752, 4.562, 7.126]], "Zr": [[0.734, 5.895, 9.015], [6.613, 9.654, 7.172], [4.634, 10.773, 9.659], [3.259, 9.952, 2.074]]}}, "structure_relaxed_by_dft": {"cubic_cell_side_angstrom": 10.991, "positions_angstrom": {"Al": [[2.181, 2.252, 1.507], [9.131, 3.708, 4.322], [1.666, 7.727, 6.371], [1.468, 10.928, 10.612]], "Hf": [[1.225, 7.665, 0.921], [9.259, 7.927, 5.677], [3.506, 10.961, 6.061], [7.784, 10.276, 10.703], [1.239, 5.339, 3.895]], "O": [[4.428, 4.394, 6.21], [3.296, 5.049, 3.689], [9.437, 3.085, 0.364], [8.928, 5.945, 5.832], [0.156, 7.557, 9.983], [8.67, 8.986, 7.479], [4.015, 2.89, 8.931], [2.359, 1.644, 7.161], [8.895, 7.39, 3.634], [8.897, 8.836, 10.11], [0.331, 10.242, 9.335], [6.331, 0.899, 3.68], [8.848, 0.602, 9.504], [6.02, 4.08, 9.793], [5.382, 4.038, 1.489], [2.141, 6.982, 7.952], [0.689, 1.679, 10.455], [5.865, 6.105, 4.549], [10.936, 7.974, 7.181], [10.479, 9.272, 4.837], [3.677, 8.979, 9.066], [2.373, 0.554, 1.169], [0.541, 0.865, 5.268], [4.86, 9.788, 0.47], [5.298, 9.279, 2.867], [4.478, 5.775, 8.155], [0.841, 6.746, 5.125], [6.902, 5.05, 7.42], [1.977, 9.505, 5.975], [10.354, 8.376, 1.448], [4.404, 1.709, 5.4], [9.926, 5.517, 8.246], [1.628, 8.836, 2.872], [5.063, 9.847, 5.432], [0.392, 4.73, 10.666], [0.136, 2.097, 8.162], [1.785, 3.517, 5.128], [9.203, 5.863, 1.167], [2.438, 6.519, 10.485], [7.822, 3.318, 5.563], [10.178, 3.525, 5.988], [4.78, 10.888, 7.607], [8.308, 10.073, 3.354], [0.122, 0.077, 2.749], [0.767, 3.101, 1.956], [7.182, 0.288, 5.936], [7.91, 4.411, 3.148], [2.91, 3.011, 0.039], [5.23, 7.159, 10.461], [6.539, 6.617, 1.974], [7.331, 8.806, 1.12], [9.128, 2.054, 3.696], [8.762, 3.176, 8.526], [8.599, 0.587, 1.053], [2.002, 9.379, 0.317], [5.693, 7.793, 7.214], [10.413, 4.563, 3.462], [1.704, 4.098, 8.299], [6.52, 10.042, 9.208], [5.621, 3.438, 4.095], [2.896, 10.817, 3.953], [2.739, 0.571, 9.508], [5.493, 1.362, 10.809], [3.296, 2.439, 2.851], [3.6, 7.766, 1.648], [3.37, 7.203, 5.726], [0.969, 5.954, 2.007], [7.376, 8.732, 5.321], [6.102, 2.387, 7.236]], "Ta": [[4.913, 6.403, 6.167], [9.776, 2.153, 9.703], [0.721, 2.353, 6.281], [10.272, 8.836, 8.81], [1.014, 10.073, 4.207], [9.304, 0.515, 2.739], [2.059, 2.403, 9.081], [4.889, 3.093, 10.91], [8.751, 7.548, 1.85], [10.527, 4.396, 1.301], [6.482, 10.04, 4.13], [6.231, 4.981, 3.004], [6.454, 1.97, 5.37], [3.679, 7.161, 9.245], [3.673, 3.346, 4.399], [5.369, 3.944, 7.949], [5.398, 7.98, 1.137], [8.736, 4.581, 7.115]], "Zr": [[0.754, 5.796, 8.992], [6.594, 9.59, 7.154], [4.587, 10.726, 9.614], [3.273, 9.911, 2.074]]}}, "run_times": ["melt and quench on the learned potential PET-MAD-S 1.6 (with VASP's single points, to correct its pressure), 6 runs (99 to 100 atoms): 4,722 to 6,425 s each on 4 vCPUs (AMD EPYC, Intel Xeon).", "r²SCAN+rVV10 relaxation in VASP, 6 runs (99 to 100 atoms): 613 to 1,842 s each on 16 vCPUs (AMD EPYC, Intel Xeon).", "r²SCAN response to a field in VASP, 4 runs (99 to 100 atoms): 1,066 to 3,986 s each on 16 vCPUs (AMD EPYC, Intel Xeon).", "r²SCAN+rVV10 force constants in VASP, 4 runs (99 to 100 atoms): 483 to 1,973 s each on 16 vCPUs (AMD EPYC, Intel Xeon).", "r²SCAN+rVV10 elastic constants in VASP, 6 runs (99 to 100 atoms): 756 to 1,313 s each on 16 vCPUs (AMD EPYC, Intel Xeon).", "HSE06 levels in VASP, 4 runs (99 to 100 atoms): 138 to 279 s each on 16 vCPUs (AMD EPYC, Intel Xeon).", "r²SCAN optical spectrum in VASP, 4 runs (99 to 100 atoms): 566 to 899 s each on 16 vCPUs (AMD EPYC, Intel Xeon)."]}